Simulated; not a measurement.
{"formula": "Ce5Fe2B6", "space_group": "R-3m", "property": "optical response and colour of a metal", "method": {"name": "r²SCAN", "program": "dft", "known_error": "In our tests on 21 metals, its reflectance near 633 nm missed the measured one by 4 percentage points in the median, but by 19 to 28 in copper, TiN and AuAl₂, and in an earlier test by 38 in VN."}, "notes": ["The spectrum is that of independent particles, without local fields or spin–orbit coupling. The free electrons' damping isn't calculated, but taken as 0.1 eV. The transitions between bands are smeared by 0.1 eV, and their lifetimes, which would smooth peaks and dips, are left out.", "A reflectance is a flat surface's at normal incidence, and the colour is that of its mirror reflection in daylight. They and ε are means over polarisations. The film is free-standing and has that mean ε, and the sunlight is AM1.5G. The sphere is far smaller than the wavelength, and a value for a range is a mean over photon energy.", "The lowest plasmon is taken as the first energy at which ε₁ rises through zero with an ε₂ under 2, or under 5 if that zero is sharp. The strongest peak of energy loss can lie far higher. Over 8 eV ε₁ often grazes zero, so the plasmon can be many eV wide, and another zero could have counted. Its energy hasn't been tested against measurement.", "The remaining notes are on the crystal's structure and ground state.", "r²SCAN leaves the 4f electron of trivalent Ce at the Fermi level, which can make an insulator a metal. A partly filled 4f shell has several states in r²SCAN, and a calculation can end in one that is up to 0.1 eV per atom above the lowest.", "r²SCAN can give a metal moments that are too large, or that the real one lacks, and can choose the wrong order."], "caution": "Some of these results are doubtful; see the notes after them.", "structure": {"cell": {"a": 5.317, "c": 24.791}, "sites": [["Ce", "3a", 0, 0, 0], ["Ce", "6c", 0, 0, 0.2507], ["Ce", "6c", 0, 0, 0.4165], ["Fe", "6c", 0, 0, 0.1185], ["B", "18g", 0.3321, 0, 0.5]], "relaxed_in": "r²SCAN", "starting_structure": "a calculated one from the Materials Project"}, "values": {"unscreened_plasma_energy_of_free_electrons_eV": 1.35, "least_unscreened_plasma_energy_over_polarisations_eV": 0.68, "polarisation_of_plasmon_and_onset": "across c", "lowest_plasmon_eV": 15.17, "interband_onset_eV": null, "reflectance_percent": {"450 nm": 52, "550 nm": 51, "633 nm": 52, "650 nm": 52}, "permittivity_at_633_nm": {"ε1": 4.8, "ε2": 22}, "interband_ε2": {"0.5 eV": 57, "0.75 eV": 52, "1 eV": 40, "1.25 eV": 29, "1.5 eV": 27, "2 eV": 22, "3 eV": 19, "5 eV": 7.8}, "colour_CIELAB": {"L*": 77, "a*": 1, "b*": 0, "C*": 1}, "sunlight_absorbed_by_an_opaque_piece_percent": 44, "daylight_through_a_10_nm_film_percent": 21, "width_of_hyperbolic_range_eV": 0.0, "absorption_of_a_small_sphere_in_water_um2_per_um3": {"400 to 700 nm": 12, "700 to 1350 nm": 4.6}, "mean_interband_ε2_from_800_to_2500_nm": 40}, "ground_state": {"method": "r²SCAN", "program": "dft", "energy_above_hull_meV_per_atom": 0, "magnetic_order": "ferrimagnetic", "kind_of_order_is_decided_in_this_method": false}, "notes_on_the_results": {"notes": ["The free electrons' plasma energy is 1.35 eV (1.6 across c and 0.7 along c). The plasmon is given for light polarised across c, where the crystal conducts best. That polarisation's ε₁ first rises through zero at 0.27 eV, but with an ε₂ of 108 that is too damped to count as a plasmon. The lowest zero that is sharp, or has little loss, is the plasmon at 15.17 eV.", "For light polarised across c, the ε₂ of the transitions between bands is already over 1 at 0.3 eV, the lowest energy that is looked at, so no onset is given. A clear window, in which it stays under 1 just above the plasmon, is looked for only where the plasmon lies under 5 eV.", "At 633 nm, by axis, ε is 2.8 + 25i across c and 9.0 + 16i along c. Depending on the polarisation, it reflects 56% across c and 45% along c, a contrast of 11 points.", "The absorption of a small sphere of it in water has no strong, clear peak between 0.5 and 5 eV, but rises to 69 μm² per μm³ by 5 eV. The sphere's plasmon needs ε₁ near −3.5 and a small ε₂.", "From 2.97 eV to 3.43 eV, ε₁ is negative for one polarisation and positive for another. But to count as hyperbolic it has to be larger in size than ε₂ in both, and no such range is 0.05 eV wide. Within that stretch it comes nearest at 3.16 eV, where ε is −2.5 + 20i across c and 2.0 + 16i along c.", "These are the figures of the magnetic order that is given, and can change much with that order. The plasma energy and colour can be far off if the moments are false. Correlation, which makes the electrons of a narrow f band heavier, is left out, so the real plasma energies are probably lower. Its magnetic order, with its orbitals, has less symmetry than the structure, and so adds to any difference between polarisations. Domains, or warmth, would average that part out. r²SCAN misplaces the f levels of Ce, so the transitions from or to them are unreliable.", "The remaining notes are on the crystal's structure and ground state.", "The magnetic order is undecided, since most of the net moment is that of Ce spins, alone or in chains or layers, on which the other spins' couplings largely cancel, and no order was obtained that differs only in that these alternate.", "In its magnetic order, a distortion shifts atoms by up to 0.02 Å, which is averaged out in the structure that is given."]}, "run_times": {"this_property": ["r²SCAN single point with independent-particle optics (13 atoms, 500 k-points, 132 empty bands, spin-polarised): 67 min on 16 vCPUs (AMD EPYC)."]}}